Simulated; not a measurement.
{"formula": "CuZn2GaSe4", "space_group": "I-42m", "property": "orbital make-up of the electronic states", "method": {"name": "r²SCAN, with Löwdin's projections of the states", "program": "our DFT code", "known_error": "In our tests on 61 crystals, our DFT code and VASP agreed within 0.05 eV on a centre and 1 point on a share nine times in ten, but another choice of orbitals often changes a share by 10 to 60% of itself, and typically moves a centre by 0.1 eV, or by 0.3 for an early metal's d and 0.7 for a metal's p."}, "notes": ["Our DFT code projects the states on free atoms' orbitals, made orthogonal by Löwdin's method, and our own script averages over energy, so counts and shares are approximate.", "A shell's centre is the mean energy of the middle 80% of its filled states, over all its element's atoms, and its marks are the means around their 10% and 90% points. Its count includes its share of the bonds, so a formally empty shell has one too.", "In our tests against measurement (in arXiv:1505.05245 and arXiv:2007.11150), r²SCAN put the d states of Zn and Cd 1.6 to 3.2 eV too high.", "Energies are from the valence-band top, and states are counted down to −12 eV, or −17 for Zn 3d, Ga 4s, Ga 4p and Se 4p. A shell may have gaps between its marks, so its centre is a mean and needn't be a level. Weight in a distant band can pull a mark far out, and the centre too.", "The shares of the highest filled and the lowest empty state are means over any states that are degenerate with them. Those within 0.3 eV can differ, since a flatter band nearby can outweigh that state.", "These states are calculated without spin–orbit coupling, which would split Se 4p.", "The remaining notes are on the crystal's structure and ground state.", "r²SCAN puts Cu's and Ag's filled d levels too high, so such a compound's gap is typically 0.6 to 1.1 eV too narrow, and can close."], "caution": "Some of these results are doubtful; see the notes after them.", "structure": {"cell": {"a": 5.64, "c": 11.201}, "sites": [["Cu", "2a", 0, 0, 0], ["Zn", "4d", 0, 0.5, 0.25], ["Ga", "2b", 0, 0, 0.5], ["Se", "8i", 0.2492, 0.2492, 0.1225]], "relaxed_in": "r²SCAN", "starting_structure": "a calculated one from the Materials Project"}, "values": {"filled_shells": {"Cu 3d": {"electrons_per_atom": 9.8, "centre_eV": -1.42, "lower_mark_eV": -3.1, "upper_mark_eV": -0.5}, "Zn 3d": {"electrons_per_atom": 10.0, "centre_eV": -7.12, "lower_mark_eV": -7.3, "upper_mark_eV": -6.6}, "Ga 4s": {"electrons_per_atom": 1.0, "centre_eV": -7.94, "lower_mark_eV": -14.1, "upper_mark_eV": -4.6}, "Ga 4p": {"electrons_per_atom": 1.7, "centre_eV": null, "lower_mark_eV": null, "upper_mark_eV": -2.2}, "Se 4p": {"electrons_per_atom": 4.9, "centre_eV": -3.39, "lower_mark_eV": -6.2, "upper_mark_eV": -1.2}}, "shares_within_0.3_eV_of_the_valence_band_top_percent": {"Se 4p": 52, "Cu 3d": 43, "Zn 3d": 1, "Ga 4p": 1, "the rest": 3}, "shares_within_0.3_eV_of_the_conduction_band_bottom_percent": {"Ga 4s": 18, "Se 4p": 15, "Cu 3d": 2, "the rest": 65}, "shares_of_the_highest_filled_state_percent": {"Se 4p": 58, "Cu 3d": 37, "Zn 3d": 2, "the rest": 2}, "shares_of_the_lowest_empty_state_percent": {"Ga 4s": 18, "Se 4p": 7, "Cu 3d": 1, "the rest": 74}}, "ground_state": {"method": "r²SCAN", "program": "our DFT code", "energy_above_hull_meV_per_atom": 4, "magnetic_order": "none"}, "notes_on_the_results": {"notes": ["Part of Ga 4p lies far down, among the s bands, which pull its lower mark down to −13.6 eV, and can pull its centre too, which comes out at −6.56 eV, so neither is given as a value.", "At the conduction-band bottom the band is so light that few k-points lie near it, so the shares within 0.3 eV of it may be off by 10 points.", "The rest of the states lies in shells that aren't named, such as most elements' outer s, or in no orbital, as between the atoms. At the conduction-band bottom it is so large that the named shells are a poor description. Most metals' empty p shells aren't projected on, so their neighbours' counts and shares take in part of that weight."]}, "run_times": {"this_property": ["Our DFT code, r²SCAN single point with density of states (8 atoms, 5×5×5 k-mesh, 11×11×11 k-mesh for the density of states): 11 s on 16 vCPUs (AMD EPYC)."]}}